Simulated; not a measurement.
{"formula": "InAlP2", "space_group": "I-42d", "property": "the gap in a hybrid made for molecules, with unscreened exchange at long range", "method": {"name": "a long-range corrected hybrid, starting from the crystal as relaxed in r²SCAN", "program": "dft", "settings": {"hybrid": "CAM-B3LYP"}, "run_in": "CAM-B3LYP", "as_run": ["The DFT code calculated the crystal as relaxed in r²SCAN, with no atom moved, in CAM-B3LYP, which has 19% exact exchange at short range and 65% at long range, with parameters fitted to molecules."], "in_general": "CAM-B3LYP (Yanai et al., 2004) and LC-ωPBE (Vydrov and Scuseria, 2006) lack a crystal's screening. Spin–orbit coupling and zero-point motion are left out. Allowing for those, in our tests CAM-B3LYP's gaps were 1 to 3 eV too wide in semiconductors and main-group oxides, and LC-ωPBE's 4 to 5, reaching 5 and 7 with partly filled d shells. CAM-B3LYP was within about 1 eV in alkali halides and alkaline-earth fluorides. The DFT code gives the levels and the moments. Our own scripts find the band edges, taking levels between the k-mesh's points from a like hybrid of shorter range.", "caveats": ["The real crystal is zinc blende with In and Al at random. This is an ordered model of it, of the chalcopyrite type."]}, "notes": ["The DFT code calculated the crystal as relaxed in r²SCAN, with no atom moved, in CAM-B3LYP, which has 19% exact exchange at short range and 65% at long range, with parameters fitted to molecules."], "structure": {"cell": {"a": 5.691, "c": 11.327}, "sites": [["In", "4a", 0, 0, 0], ["Al", "4b", 0, 0, 0.5], ["P", "8d", 0.2773, 0.25, 0.125]], "relaxed_in": "r²SCAN", "starting_structure": "a calculated one from the Alexandria database"}, "values": {"band_gap_by_CAM-B3LYP_in_eV": 5.03}, "notes_on_the_results": {"notes": ["Band gap (CAM-B3LYP): 5.03 eV, direct, at Γ. r²SCAN's own gap is 2.00 eV, and direct."]}, "run_times": {"this_calculation": ["CAM-B3LYP single point (8 atoms, 75 k-points): 50 s on 16 vCPUs (Intel Xeon).", "The DFT code, double-range-separated hybrid single point with band energies (8 atoms, 75 k-points, bands at 3 k-points): 71 s on 16 vCPUs (Intel Xeon).", "Together these used 32 vCPU-minutes."]}}